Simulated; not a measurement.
{"material": "amorphous SiO₂/largely crystalline HfO₂ with an oxide layer of 75% Ti and 25% Nb", "family": "dipole layers between amorphous silica and largely crystalline hafnia", "design": {"dopant": "Ti", "codopant": "Nb", "share": 25}, "added_cations_1e14_per_cm2": {"Nb": 1.81, "Ti": 5.44}, "method": "Learned potentials made this structure. NEP89 quenched the two films, and PET-MAD relaxed them, and then, with every mass set to 25 u, melted the middle of the stack at 5000 K, held it at 3200 K for 4.5 ps, cooled it to 1400 K in 9 ps and then to 100 K, and relaxed it. r²SCAN at 500 eV (PAW, Γ point, dipole correction) then relaxed it for up to 12 steps, towards 0.12 eV/Å. Atoms tagged 0 stayed where the potentials put them, and those tagged 2 moved as one body. The undoped stacks' and crystalline oxides' values were calculated beforehand in the DFT code, with the same PAW files. A threshold shift is the vacuum step of a blank, which is the same stack with a layer of HfO₂, less this stack's.", "check_against_measurements": "This method missed its check: for six elements, differences between mean shifts were 0.32 V off, where 0.25 was allowed and predicting no change gives 0.44. That supports a large change's direction, and not its size. The other quantities are unchecked. No measured shift was compared for Nb. Measured with Ti alone, in other stacks: about +0.25 V for 1 nm of its oxide (Maeng et al., Applied Physics Letters 96, 082905, 2010).", "limits": "There is no silicon channel, gate metal or fixed charge, and the layer was put at the interface by hand. The potentials have no explicit long-range electrostatics. PET-MAD's energies favour large dipoles more than r²SCAN's do, so it probably exaggerates differences between layers. The slab's free faces can set its gap. The melt's height is fixed by an assumed volume for each oxide, which the added thickness mostly repeats.", "note": "This is one small glass. Its step scatters from glass to glass by 0.6 to 1.2 V, depending on the layer, so only the mean of many is a prediction. A state's shares are as the DFT code divides it among the atoms, and another division would give other shares.", "zero_of_the_shifts": "The blank only adds HfO₂ to HfO₂, which should shift nothing, yet its vacuum step lies 0.26 ± 0.05 V from that of the stack with no layer, for an unknown cause. So the zero of these shifts is unsure by about that much, and those from the blank were mostly more negative than the measured ones. This layer's mean shift is negative from the blank and positive from the stack with no layer, so the calculation doesn't show which way it moves a threshold.", "threshold_shift_of_all_cells_V": {"mean": -0.107, "standard_error": 0.066, "cells": 125, "mean_from_the_stack_with_no_layer": 0.155}, "r2SCAN": {"vacuum_step_hafnia_less_silica_eV": -1.904, "slab_gap_eV": 3.378, "highest_filled_state_shares": {"O": 0.95, "Si": 0.0, "Hf": 0.04, "Ti": 0.01, "Nb": 0.01}, "lowest_empty_state_shares": {"O": 0.19, "Si": 0.01, "Hf": 0.03, "Ti": 0.75, "Nb": 0.02}, "threshold_shift_V": 0.296, "largest_force_left_eV_per_angstrom": 0.112, "dopants": {"Nb": {"effective_coordination_number": 4.73, "oxygen_bond_angstrom": 1.919, "share_of_its_oxygens_on_Si": 0.1, "share_of_its_oxygens_on_Hf": 0.9}, "Ti": {"effective_coordination_number": 4.38, "oxygen_bond_angstrom": 1.865, "share_of_its_oxygens_on_Si": 0.38, "share_of_its_oxygens_on_Hf": 0.58}}, "Si_O_Si_bridges": 43, "oxygens_on_one_Si": 10, "O_O_bonds": 0}, "structure_from_the_learned_potentials": {"cell_angstrom": [10.5, 10.5, 29.0], "elements": "O O O Si O Si O Si O O O Si Si O Si O Si O O Si O O O Si Si O O O Si Si O Si O Si O Si O Si O Si O O Si O Si O O O O Si O O O O O O O O O O Si O Si O Si O O O O O Si O Hf Hf O Hf O O O O O O Hf O Hf Hf O Hf O Hf O O O O O Hf Hf Hf O O Hf O Hf O O O O Hf Hf O O O Hf O O O Hf O O Hf O O O Hf O O O O O O Hf O Hf O O O Hf O O Hf O O Hf O O Ti O O Ti Nb Nb O Ti O Ti O O O O Ti O O O O O O O Ti O", "tags": "1110100110100011111010010000001110010101011001001011010100111100100011102221121221221211112211121112121211212121221211222122212121112122121212211111111111111111111111111", "positions_angstrom": [[2.626, 5.627, 9.871], [6.396, 0.158, 11.226], [4.365, 0.069, 9.623], [3.048, 6.274, 8.448], [5.962, 5.981, 9.905], [3.704, 4.766, 5.982], [3.866, 1.414, 7.493], [5.203, 9.74, 10.736], [8.226, 10.36, 12.737], [5.513, 8.206, 5.368], [7.378, 2.304, 12.402], [8.765, 9.824, 6.3], [5.03, 0.634, 8.31], [2.208, 0.648, 5.544], [2.482, 9.278, 11.634], [5.958, 8.519, 10.0], [5.64, 7.29, 9.004], [7.061, 5.759, 14.877], [8.042, 1.755, 9.956], [8.962, 6.721, 6.492], [1.946, 5.642, 12.544], [8.94, 5.704, 7.771], [10.147, 10.12, 5.456], [1.777, 6.305, 11.077], [7.987, 1.631, 8.287], [7.657, 6.452, 5.521], [0.04, 3.918, 8.928], [5.44, 9.821, 7.418], [5.764, 9.775, 5.811], [8.961, 4.293, 8.568], [4.077, 9.516, 11.866], [6.51, 6.342, 13.469], [0.382, 1.277, 9.188], [3.611, 1.467, 5.892], [2.461, 5.691, 5.379], [7.408, 5.784, 10.613], [8.666, 0.412, 7.49], [1.026, 2.261, 12.734], [1.766, 6.825, 7.626], [0.757, 10.164, 9.153], [6.324, 6.992, 7.565], [8.117, 4.495, 9.933], [3.58, 2.696, 11.162], [6.371, 1.542, 8.36], [6.106, 6.777, 5.96], [7.773, 0.784, 15.223], [8.414, 3.063, 7.638], [5.112, 5.533, 5.556], [1.846, 10.103, 10.376], [1.471, 6.856, 6.017], [8.289, 7.107, 10.21], [10.146, 9.014, 9.579], [4.819, 0.511, 5.216], [2.599, 1.892, 12.293], [8.879, 8.308, 6.896], [5.154, 2.3, 10.776], [3.632, 4.993, 7.603], [3.628, 3.132, 5.57], [2.402, 7.765, 11.171], [1.73, 9.428, 13.064], [9.758, 7.723, 10.51], [7.213, 5.568, 12.198], [1.202, 9.896, 5.962], [1.726, 8.403, 5.483], [6.736, 1.723, 11.025], [1.096, 9.805, 7.567], [4.09, 7.516, 8.646], [7.354, 10.024, 5.484], [0.377, 2.913, 11.379], [2.506, 2.809, 9.9], [0.838, 2.746, 9.808], [10.402, 6.494, 5.75], [4.158, 9.471, 23.35], [9.415, 9.466, 23.362], [5.305, 0.718, 23.784], [8.312, 9.522, 19.668], [1.712, 4.258, 20.039], [0.379, 2.466, 21.966], [1.745, 0.676, 20.115], [5.631, 5.97, 21.965], [5.301, 4.221, 23.779], [2.102, 7.724, 19.908], [4.154, 5.968, 23.35], [8.161, 2.466, 21.779], [0.949, 7.78, 17.882], [1.496, 0.718, 22.248], [9.881, 6.461, 18.443], [8.694, 9.93, 16.44], [3.545, 3.927, 14.822], [8.145, 5.943, 19.651], [0.382, 9.468, 21.967], [8.156, 5.97, 21.779], [5.94, 3.897, 16.682], [0.184, 2.541, 18.857], [6.732, 4.582, 20.156], [1.491, 7.717, 22.244], [7.436, 2.541, 16.542], [2.791, 2.454, 19.541], [1.4, 8.298, 15.939], [2.865, 0.723, 23.723], [3.108, 9.634, 19.669], [0.058, 7.713, 23.777], [3.149, 5.804, 19.567], [5.301, 7.719, 23.781], [4.806, 6.167, 18.719], [7.001, 0.598, 20.1], [8.119, 0.719, 23.741], [2.392, 2.606, 15.717], [4.156, 2.468, 23.352], [2.34, 0.727, 15.029], [2.904, 5.965, 21.761], [9.693, 9.26, 14.658], [1.492, 4.216, 22.245], [2.91, 9.479, 21.762], [3.945, 4.061, 11.947], [5.636, 9.471, 21.971], [8.661, 2.344, 19.653], [7.407, 7.772, 20.165], [2.861, 4.22, 23.718], [9.413, 2.464, 23.362], [0.376, 5.965, 21.962], [1.04, 3.231, 14.083], [8.116, 7.719, 23.735], [6.746, 4.219, 22.261], [0.058, 4.215, 23.78], [0.135, 0.303, 16.3], [2.908, 2.466, 21.761], [9.339, 4.29, 19.84], [2.862, 7.72, 23.713], [4.691, 9.306, 18.535], [0.417, 0.628, 18.327], [7.235, 5.835, 17.883], [9.41, 5.964, 23.361], [4.12, 3.86, 19.15], [8.115, 4.218, 23.735], [8.165, 9.476, 21.78], [0.264, 4.531, 18.347], [0.062, 0.715, 23.782], [1.862, 9.593, 18.141], [6.75, 0.72, 22.265], [9.792, 5.834, 15.213], [5.635, 2.468, 21.971], [6.746, 7.719, 22.262], [1.004, 3.843, 16.52], [10.454, 1.149, 13.272], [8.53, 1.458, 13.561], [2.395, 1.888, 17.656], [8.661, 3.046, 14.713], [10.073, 4.106, 15.286], [5.725, 0.38, 18.48], [1.115, 9.797, 14.839], [8.791, 1.249, 17.679], [8.164, 6.183, 16.239], [7.222, 9.677, 17.968], [3.517, 5.02, 13.363], [6.999, 2.733, 18.57], [4.893, 6.204, 13.443], [9.832, 9.162, 18.246], [5.697, 1.207, 16.884], [5.799, 4.532, 18.371], [1.865, 5.945, 17.999], [9.761, 8.155, 12.064], [4.258, 0.992, 19.685], [6.981, 7.888, 13.349], [0.276, 6.46, 10.472], [9.035, 4.101, 16.961], [8.215, 7.933, 16.234], [8.583, 8.752, 13.255], [9.629, 0.543, 20.029]]}, "structure_after_r2SCAN": {"cell_angstrom": [10.5, 10.5, 29.0], "elements": "O O O Si O Si O Si O O O Si Si O Si O Si O O Si O O O Si Si O O O Si Si O Si O Si O Si O Si O Si O O Si O Si O O O O Si O O O O O O O O O O Si O Si O Si O O O O O Si O Hf Hf O Hf O O O O O O Hf O Hf Hf O Hf O Hf O O O O O Hf Hf Hf O O Hf O Hf O O O O Hf Hf O O O Hf O O O Hf O O Hf O O O Hf O O O O O O Hf O Hf O O O Hf O O Hf O O Hf O O Ti O O Ti Nb Nb O Ti O Ti O O O O Ti O O O O O O O Ti O", "tags": "1110100110100011111010010000001110010101011001001011010100111100100011102221121221221211112211121112121211212121221211222122212121112122121212211111111111111111111111111", "positions_angstrom": [[2.577, 5.664, 9.863], [6.503, 0.242, 11.324], [4.472, 0.158, 9.693], [3.048, 6.274, 8.448], [6.006, 6.085, 9.932], [3.704, 4.766, 5.982], [3.866, 1.414, 7.493], [5.36, 9.801, 10.752], [8.499, 10.594, 12.808], [5.513, 8.206, 5.368], [7.523, 2.479, 12.341], [8.765, 9.824, 6.3], [5.03, 0.634, 8.31], [2.208, 0.648, 5.544], [2.635, 9.366, 11.529], [6.058, 8.63, 9.895], [5.655, 7.352, 8.989], [7.188, 6.2, 14.742], [8.109, 1.764, 9.935], [8.962, 6.721, 6.492], [2.065, 5.797, 12.538], [8.94, 5.704, 7.771], [10.147, 10.12, 5.456], [1.796, 6.412, 11.068], [7.987, 1.631, 8.287], [7.657, 6.452, 5.521], [0.04, 3.918, 8.928], [5.44, 9.821, 7.418], [5.764, 9.775, 5.811], [8.961, 4.293, 8.568], [4.228, 9.473, 11.835], [6.627, 6.684, 13.293], [0.464, 1.336, 9.176], [3.611, 1.467, 5.892], [2.461, 5.691, 5.379], [7.484, 5.891, 10.574], [8.666, 0.412, 7.49], [1.291, 2.506, 12.655], [1.766, 6.825, 7.626], [0.83, 10.225, 9.149], [6.324, 6.992, 7.565], [8.13, 4.55, 9.932], [3.739, 2.874, 11.02], [6.371, 1.542, 8.36], [6.106, 6.777, 5.96], [8.147, 1.267, 15.126], [8.414, 3.063, 7.638], [5.112, 5.533, 5.556], [2.006, 10.205, 10.285], [1.471, 6.856, 6.017], [8.354, 7.216, 10.179], [10.223, 9.123, 9.677], [4.819, 0.511, 5.216], [2.83, 2.112, 12.199], [8.879, 8.308, 6.896], [5.302, 2.409, 10.733], [3.632, 4.993, 7.603], [3.628, 3.132, 5.57], [2.426, 7.868, 11.078], [1.944, 9.658, 12.955], [9.782, 7.846, 10.602], [7.339, 5.736, 12.17], [1.202, 9.896, 5.962], [1.726, 8.403, 5.483], [6.84, 1.799, 11.029], [1.096, 9.805, 7.567], [4.09, 7.516, 8.646], [7.354, 10.024, 5.484], [0.544, 3.068, 11.323], [2.619, 2.891, 9.786], [0.945, 2.81, 9.747], [10.402, 6.494, 5.75], [4.727, 10.142, 23.152], [9.983, 10.137, 23.164], [5.873, 1.389, 23.586], [8.831, 10.178, 19.483], [2.222, 4.872, 19.827], [0.947, 3.137, 21.768], [2.264, 1.364, 19.931], [6.199, 6.641, 21.767], [5.869, 4.892, 23.581], [2.629, 8.369, 19.73], [4.723, 6.638, 23.151], [8.729, 3.137, 21.581], [1.472, 8.392, 17.758], [2.064, 1.389, 22.05], [10.398, 7.079, 18.233], [9.142, 10.46, 16.285], [3.957, 4.215, 14.623], [8.682, 6.598, 19.433], [0.95, 10.138, 21.769], [8.724, 6.64, 21.58], [6.406, 4.497, 16.533], [0.582, 3.188, 18.566], [7.277, 5.237, 19.957], [2.059, 8.388, 22.046], [7.878, 3.101, 16.35], [3.34, 3.095, 19.357], [1.845, 8.823, 15.851], [3.433, 1.394, 23.525], [3.609, 10.295, 19.471], [0.626, 8.383, 23.579], [3.677, 6.433, 19.367], [5.869, 8.389, 23.583], [5.317, 6.813, 18.509], [7.519, 1.239, 19.907], [8.687, 1.389, 23.543], [2.688, 3.058, 15.514], [4.724, 3.138, 23.154], [2.741, 1.178, 14.831], [3.472, 6.635, 21.562], [10.13, 9.714, 14.611], [2.06, 4.887, 22.047], [3.478, 10.15, 21.564], [4.095, 4.309, 11.687], [6.204, 10.142, 21.772], [9.15, 2.995, 19.436], [7.954, 8.421, 19.982], [3.43, 4.89, 23.52], [9.981, 3.134, 23.164], [0.944, 6.636, 21.764], [1.339, 3.556, 13.929], [8.684, 8.389, 23.537], [7.315, 4.889, 22.063], [0.626, 4.886, 23.582], [0.563, 0.909, 16.132], [3.477, 3.136, 21.563], [9.853, 4.943, 19.616], [3.43, 8.391, 23.515], [5.185, 9.93, 18.371], [0.898, 1.269, 18.122], [7.743, 6.502, 17.675], [9.978, 6.635, 23.163], [4.662, 4.513, 19.011], [8.683, 4.888, 23.537], [8.733, 10.146, 21.581], [0.781, 5.156, 18.109], [0.63, 1.386, 23.584], [2.343, 10.246, 17.979], [7.319, 1.39, 22.066], [9.948, 6.349, 14.822], [6.203, 3.139, 21.773], [7.314, 8.39, 22.064], [1.395, 4.497, 16.238], [10.791, 1.378, 13.252], [8.818, 1.763, 13.426], [2.811, 2.518, 17.497], [9.054, 3.477, 14.501], [10.386, 4.642, 15.051], [6.244, 0.988, 18.296], [1.493, 10.267, 14.679], [9.191, 1.822, 17.508], [8.414, 6.732, 15.913], [7.698, 10.217, 17.797], [3.744, 5.254, 13.143], [7.458, 3.35, 18.392], [5.017, 6.535, 13.217], [10.299, 9.741, 18.052], [6.157, 1.801, 16.704], [6.307, 5.164, 18.196], [2.392, 6.556, 17.814], [9.768, 8.284, 12.161], [4.787, 1.638, 19.481], [7.098, 8.211, 13.098], [0.267, 6.555, 10.578], [9.42, 4.698, 16.706], [8.375, 8.523, 15.636], [8.747, 8.979, 13.449], [10.149, 1.198, 19.831]]}, "run_times": ["melt and quench of 2 cells with the learned potential PET-MAD, 64 runs (169 atoms): 2,472 to 5,498 s each on 4 vCPUs (AMD EPYC, Intel Xeon).", "r²SCAN relaxation, 127 runs (169 atoms): 113 to 826 s each on 16 vCPUs (AMD EPYC, Intel Xeon).", "HSE06 single point, 4 runs (169 atoms): 507 to 950 s each on 16 vCPUs (AMD EPYC, Intel Xeon)."]}